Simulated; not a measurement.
{"formula": "Ba2Rh2Ga3", "space_group": "C2/m", "property": "plasma frequency and Fermi velocity", "method": {"name": "r²SCAN", "program": "The DFT code and BoltzTraP2 26.3.1", "known_error": "In our tests on 28 metals, its plasma frequencies missed the measured ones by 13% in the median and were mostly too high, most of all in the magnets Fe and FeSn, at 1.7 and 2.6 times the measured."}, "notes": ["BoltzTraP2 interpolated the bands from 352 irreducible k-points. The sums over the Fermi surface are at 300 K, without spin–orbit coupling. The plasma frequency is Drude's, unscreened. All electrons are taken to have one mean free path λ, which isn't calculated. Correlations that make electrons heavier are left out."], "structure": {"cell": {"a": 11.612, "b": 4.056, "c": 7.992, "beta": 121.11}, "sites": [["Ba", "4i", 0.3627, 0, 0.2444], ["Rh", "4i", 0.3849, 0, 0.7907], ["Ga", "2a", 0, 0, 0], ["Ga", "4i", 0.1611, 0, 0.4374]], "relaxed_in": "r²SCAN", "starting_structure": "a calculated one from the Open Quantum Materials Database"}, "values": {"plasma_frequency_eV": 3.21, "rms_fermi_velocity_1e5_m_per_s": 4.4, "resistivity_times_mean_free_path_1e-16_ohm_m2": 22.7, "lowest_plasma_frequency_eV": 2.71, "highest_plasma_frequency_eV": 3.83, "resistivity_times_mean_free_path_along_best_axis_1e-16_ohm_m2": 17.2, "resistivity_times_mean_free_path_along_worst_axis_1e-16_ohm_m2": 28.8}, "ground_state": {"method": "r²SCAN", "program": "dft", "energy_above_hull_meV_per_atom": 64, "magnetic_order": "none"}, "notes_on_the_results": {"notes": ["The plasma frequency is 3.83 eV along b, 2.98 at 13° from [10−1] and 2.71 at 11° from [101], with a root mean square of 3.21. On their own k-mesh, these sums have 0.47 states per eV and atom at the Fermi level.", "The resistivity times λ is 17.2 × 10⁻¹⁶ Ω m² along b, 25.5 at 5° from c and 28.8 at 5° from the normal to the bc plane, with a harmonic mean of 22.7."]}, "run_times": {"this_property": ["r²SCAN single point with band energies, 3 runs (7 atoms, 288 k-points): from 10 s (bands at 128 k-points) to 12 s (bands at 320 k-points) on 16 vCPUs (AMD EPYC), summing to 32 s.", "BoltzTraP2, band interpolation and Boltzmann transport, 2 runs (7 atoms, 3 bands): 3 s (128 irreducible k-points) and 3 s (352 irreducible k-points) on 4 vCPUs (Intel Xeon).", "Together these used 8.9 vCPU-minutes."]}}